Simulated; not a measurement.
{"formula": "Sr4Sn4O11", "space_group": "P1", "property": "Seebeck coefficient against doping and temperature", "of": {"carriers": "holes"}, "method": {"name": "Boltzmann equation at a constant relaxation time, on r²SCAN's bands with spin–orbit coupling", "program": "The DFT code and BoltzTraP2 26.3.1", "known_error": "In our only tests with gaps over 1 eV in r²SCAN, on three oxides and TiCoSb, whose gaps reach 2.2 eV, it fell short of all 14 measured coefficients, typically by a third. Our checks add no k-points between the lines that a note describes, so a value can occasionally be off by several times what they show, above all where many bands cross near an edge, as in a supercell."}, "notes": ["Each mass is that of one parabolic band with as many holes and the same conductivity or Seebeck coefficient.", "While one sign of carrier conducts, the coefficient depends on how the relaxation time changes with energy, and not on its length. The second set of values has scattering in proportion to the density of states, which in doped crystals missed measurements by more, nearly always falling short, and sometimes had the wrong sign.", "The highest power factor is sought among the dopings of 10¹⁷ to 10²¹ per cm³ that give the coefficient the carriers' own sign, and leave the Fermi level within 0.5 eV of the gap.", "Doping only moves the Fermi level in the static crystal's bands, which is crude at 10²¹ per cm³. Phonon drag and polarons are left out, and whether the crystal can be so doped or so heated isn't calculated.", "The remaining notes are on the crystal's structure and ground state.", "The gap of an oxide of Zn, Cd, In or tetravalent Sn in r²SCAN is often half the real one."], "caution": "Some of these results are doubtful; see the notes after them.", "values": {"net_doping_per_cm3": [1e+18, 1e+19, 1e+20, 1e+21], "seebeck_coefficient_microvolt_per_K": {"300 K": [540, 343, 155, 25], "600 K": [611, 413, 217, 51], "900 K": [648, 451, 254, 75]}, "seebeck_coefficient_with_scattering_by_density_of_states_microvolt_per_K": {"300 K": [501, 306, 134, 13], "600 K": [587, 389, 197, 28], "900 K": [625, 427, 231, 46]}, "seebeck_coefficient_by_axis_microvolt_per_K": {"best conducting": {"300 K": [540, 343, 154, 22], "600 K": [608, 410, 213, 46], "900 K": [643, 446, 248, 70]}, "second": {"300 K": [544, 347, 159, 28], "600 K": [618, 420, 224, 57], "900 K": [658, 461, 264, 82]}, "third": {"300 K": [484, 287, 98, 22], "600 K": [555, 357, 165, 48], "900 K": [600, 405, 212, 70]}}, "conductivity_over_relaxation_time_1e18_per_ohm_m_s": {"300 K": [0.029, 0.29, 2.8, 22], "600 K": [0.027, 0.27, 2.7, 21], "900 K": [0.025, 0.25, 2.5, 20]}, "conductivity_over_relaxation_time_by_axis_1e18_per_ohm_m_s": {"best conducting": {"300 K": [0.052, 0.52, 5.2, 37], "600 K": [0.049, 0.49, 4.8, 36], "900 K": [0.045, 0.45, 4.4, 34]}, "second": {"300 K": [0.031, 0.31, 3.1, 29], "600 K": [0.031, 0.31, 3.1, 28], "900 K": [0.03, 0.3, 3.0, 27]}, "third": {"300 K": [0.0027, 0.026, 0.19, 0.6], "600 K": [0.0016, 0.016, 0.13, 0.61], "900 K": [0.0012, 0.012, 0.1, 0.6]}}, "undoped_seebeck_coefficient_microvolt_per_K": {"900 K": -8}, "undoped_seebeck_coefficient_with_scattering_by_density_of_states_microvolt_per_K": {"900 K": 287}, "undoped_seebeck_coefficient_by_axis_microvolt_per_K": {"best conducting": {"900 K": -8}, "second": {"900 K": 53}, "third": {"900 K": -644}}, "undoped_conductivity_over_relaxation_time_1e18_per_ohm_m_s": {"900 K": 0.001}, "undoped_conductivity_over_relaxation_time_by_axis_1e18_per_ohm_m_s": {"best conducting": {"900 K": 0.0016}, "second": {"900 K": 0.0013}, "third": {"900 K": 0.00012}}, "undoped_carriers_of_each_sign_per_cm3": {"900 K": 2e+16}, "fermi_level_below_the_valence_band_top_eV": {"300 K": [-0.1, -0.04, 0.04, 0.28], "600 K": [-0.25, -0.13, 0.0, 0.27], "900 K": [-0.42, -0.24, -0.05, 0.26]}, "conductivity_mass_in_electron_masses": {"300 K": [0.98, 0.98, 1.0, 1.3], "600 K": [1.0, 1.0, 1.1, 1.3], "900 K": [1.1, 1.1, 1.1, 1.4]}, "seebeck_mass_in_electron_masses": {"300 K": [1.4, 1.4, 1.4, 0.82], "600 K": [1.2, 1.2, 1.2, 0.86], "900 K": [1.1, 1.1, 1.1, 0.87]}, "highest_power_factor_over_relaxation_time_1e10_W_per_m_K2_s": {"300 K": 6.8, "600 K": 13, "900 K": 19}, "doping_at_that_power_factor_per_cm3": {"300 K": 1e+20, "600 K": 2e+20, "900 K": 3e+20}, "seebeck_coefficient_at_that_power_factor_microvolt_per_K": {"300 K": 158, "600 K": 169, "900 K": 174}, "gap_of_these_bands_eV": 1.47}, "structure": {"cell": {"a": 5.747, "b": 5.7, "c": 8.214, "alpha": 89.32, "beta": 90.28, "gamma": 88.17}, "sites": [["Sr", "1a", 0, 0, 0], ["Sr", "1a", 0.005, 0.0402, 0.4917], ["Sr", "1a", 0.5056, 0.5621, 0.4919], ["Sr", "1a", 0.5125, 0.5194, 0.0011], ["Sn", "1a", 0.0113, 0.5227, 0.246], ["Sn", "1a", -0.0056, 0.5351, 0.747], ["Sn", "1a", 0.491, 0.0545, 0.7406], ["Sn", "1a", 0.5094, 0.0286, 0.2449], ["O", "1a", 0.0768, 0.531, -0.0051], ["O", "1a", 0.2262, 0.8054, 0.2761], ["O", "1a", 0.2371, 0.7741, 0.7084], ["O", "1a", 0.2952, 0.3114, 0.2906], ["O", "1a", 0.4427, 0.0465, 0.0028], ["O", "1a", 0.5812, -0.0035, 0.4863], ["O", "1a", 0.7291, 0.7407, 0.2074], ["O", "1a", 0.7179, 0.758, 0.7822], ["O", "1a", 0.8205, 0.2385, 0.7722], ["O", "1a", 0.7966, 0.2431, 0.2139], ["O", "1a", 0.9478, 0.5096, 0.4964]], "relaxed_in": "r²SCAN", "starting_structure": "a calculated one from the Open Quantum Materials Database"}, "ground_state": {"method": "r²SCAN", "program": "dft", "energy_above_hull_meV_per_atom": 76, "magnetic_order": "none"}, "notes_on_the_results": {"notes": ["The bands have a gap of 1.47 eV, against a gap of 1.47 eV without spin–orbit coupling.", "Within 0.3 eV of their top, the valence bands have maxima at the zone-boundary point k = (0.5, 0.5, 0) (one valley). Here k is in the reciprocal axes of the conventional cell. Valleys with a barrier of under 15 meV between them count as one. Where two bands cross, the interpolation can make the crossing look like a valley.", "The sums count the calculated bands' states within 1.2 eV of the band edges, with BoltzTraP2's limit on the Fermi function's argument (fd._FD_XMAX) set to 60. For the second set, our script finds the mean squared velocity at each energy in bins of 0.005 meV, on up to eight randomly shifted k-meshes.", "BoltzTraP2 interpolated the bands from 1,264 k-points that symmetry leaves distinct, and misses further points near the edges by about 1 meV. The crystal's lattice planes lie up to 8.2 Å apart, so each k-point near a band edge was put on a line of 12 across the zone, at right angles to those planes. As a check, the sums were repeated with lines of half as many, and with a Fourier series that is smoother from one line to the next, each time with other random shifts. That changes the given tables of Seebeck coefficients and conductivities by 1% or less, with a coefficient's size taken as at least 86 μV/K and at most 500.", "The undoped values hang on the gap, and the coefficient above all on the assumption that electrons and holes have the same relaxation time. At 900 K the two sets disagree even in its sign, so the bands alone don't settle it. At 900 K they hold only for a perfect crystal, since a real one's defects can outnumber so few carriers. At 300 and 600 K so few carriers cross the gap that they aren't given.", "The values without an axis are for grains of all orientations side by side. In so low a symmetry the axes are the conductivity's principal ones, which are found anew at each doping and temperature. It can conduct under 5% as well along the third as it does at best, so the coefficient there is of little use, and a few carriers of the other sign can set it."]}, "run_times": {"this_property": ["r²SCAN+SOC single point with band energies, 5 runs (19 atoms, 36 k-points): from 57 s (bands at 76 k-points) to 1.9 min (bands at 152 k-points) on 16 vCPUs (AMD EPYC), summing to 7.3 min.", "r²SCAN+SOC single point with band energies, 3 runs (19 atoms, 36 k-points): from 2.8 min (bands at 221 k-points) to 4.1 min (bands at 220 k-points) on 16 vCPUs (Intel Xeon), summing to 10 min.", "BoltzTraP2, band interpolation and Boltzmann transport, 3 runs (19 atoms, 6 bands): from 24 s to 26 s (both of those: 1,264 irreducible k-points) on 4 vCPUs (AMD EPYC), summing to 74 s.", "BoltzTraP2, band interpolation and search for valleys (19 atoms, 6 bands, 608 irreducible k-points): 5 s on 4 vCPUs (AMD EPYC).", "Together these used 4.7 vCPU-hours."]}}